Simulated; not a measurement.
{"material": "amorphous Nb₀.₇Y₀.₃O₁.₃₄N₀.₅₇ on Si", "family": "amorphous insulators on silicon, germanium and other cubic channels", "design": {"channel": "Si", "host": "Nb", "guest": "Y", "share": 0.3, "nitrogen": 0.3}, "what": "band alignment of amorphous Nb₀.₇Y₀.₃O₁.₃₄N₀.₅₇ and Si(001), as the mean of 10 stacks", "method": "A stack is periodic, with two abrupt interfaces on Si(001), and has no native oxide, interlayer, hydrogen or fixed charge. The insulator has just enough extra anions to take the electrons of the faces' cut bonds. The insulator was melted and quenched between the faces by the learned potential PET-MAD, with every mass set to 25 u, under restraints that keep the channel whole, its back bonds free of anions, the anions apart and the film unpolarised. Then r²SCAN relaxed it for up to about eight steps at one k-point, with the channel's inner planes held, and lined up the two sides by the potentials at their atoms. The insulator's edges are medians over 6 cells of the glass alone, which PET-MAD quenched and r²SCAN relaxed. They are from PBE0 with 1/ε∞ of exact exchange, in one snapshot of PET-MAD's zero-point and 300 K vibrations. The channel's edges are HSE06's at r²SCAN's lattice, with the valence edge raised as spin–orbit coupling raises r²SCAN's. The code is our DFT code, but for the channel's lattice and spin–orbit shift and the glass's ε∞, which are VASP's. The optical permittivity is from r²SCAN in VASP.", "check_against_measurements": {"summary": "This method failed its check, against internal photoemission from one group on 12 channels and photoemission from seven groups on silicon. Between channels, a change in the insulator's conduction edge over the channel's valence edge was 0.68 eV off (root mean square), where 0.5 was allowed and predicting no change gives 0.70. A change of insulator was 0.69 eV off for electrons, against 0.64, and 0.87 for holes, against 0.92. Without silica, both were about twice as far off as predicting no change. Against internal photoemission, the conduction edges of insulators other than silica lay 0.5 eV too low on silicon, on average, and 0.5 eV too high on germanium. Barriers for holes were 0.7 eV too high on average, and Al₂O₃'s and HfO₂'s on silicon 0.9 to 2.3 eV too high. Nine of the alloy channels weren't compared, SiGe among them. The channel's gap, which the barrier for electrons subtracts, is unchecked, as are the density, the permittivity and the bonds.", "properties": {}}, "caveats": ["The potential feels no long-range field, and it sets where the ions near the interface end up, and so the interface's dipole. Melting eight pairs again in r²SCAN moved their mean barriers by up to 0.7 eV, and the standard errors leave that out.", "A stack has a gap if r²SCAN gives it over 0.3 eV at its one k-point. The others are averaged in, and the mean is unsound if they are the majority.", "By our own rule, a cell is partly crystallised if its cations' strongest Bragg peak is over half a perfect crystal's. Glassy ones have 0.15 to 0.4 of it, and some lie between.", "The hybrid's gaps of these glasses can miss those of real films by about 2 eV either way. Silica's is 9.9 eV against a measured 8.9 (Afanas'ev and Stesmans, 2000)."], "percent_of_stacks_with_a_gap": 40.0, "channel_gap_ev": 1.117, "values": {"electron_barrier_ev": null, "hole_barrier_ev": null, "insulator_gap_ev": 3.672}, "standard_errors_of_sampling": {"electron_barrier_ev": 0.092, "hole_barrier_ev": 0.108, "insulator_gap_ev": 0.12}, "standard_deviation_between_stacks_ev": 0.242, "with_the_glass_edges_from": {"r2scan": {"electron_barrier_ev": null, "hole_barrier_ev": null}, "hse06": {"electron_barrier_ev": null, "hole_barrier_ev": null}, "dielectric_dependent_pbe0_at_rest": {"electron_barrier_ev": null, "hole_barrier_ev": null}}, "partly_crystallised_but_counted_with_the_rest": {"stacks": "0 of 10", "cells_of_the_glass": "0 of 6"}, "definitions": "The barrier for holes is the channel's valence edge less the insulator's, and that for electrons is the insulator's conduction edge less the channel's. By our own rule, the glass's valence edge passes over one filled level for every 20 anions, which in oxides usually puts it 0.2 to 0.7 eV under the highest, and with nitrogen can put it further. Its conduction edge passes over up to as many empty levels that are spread over fewer than ten atoms.", "notes_on_the_results": {"why_null": "Most of this design's stacks have no gap, so charge can cross their interfaces and pin the line-up. The mean barriers are left null, as are those of each stack with no gap."}, "run_times": ["r²SCAN and HSE06 on the channel's crystal in our DFT code (8 atoms): 26 s on 16 vCPUs (Intel Xeon).", "melt, quench and vibrations of the glass with PET-MAD, 6 runs (96 atoms): 1,464 to 1,773 s each on 4 vCPUs (AMD EPYC, Intel Xeon).", "r²SCAN relaxation of the glass in our DFT code, 6 runs (96 atoms): 224 to 1,170 s each on 16 vCPUs (AMD EPYC, Intel Xeon).", "levels of the glass in our DFT code, once with HSE06 and twice with dielectric-dependent PBE0, 6 runs (96 atoms): 189 to 603 s each on 16 vCPUs (AMD EPYC, Intel Xeon).", "melt and quench of the insulator on the channel with PET-MAD, 10 runs (218 atoms): 532 to 1,165 s each on 16 vCPUs (AMD EPYC, Intel Xeon).", "r²SCAN relaxation of the stack in our DFT code, 10 runs (218 atoms): 126 to 429 s each on 16 vCPUs (AMD EPYC, Intel Xeon)."]}